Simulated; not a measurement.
{"formula": "CoCu", "space_group": "P3m1", "property": "electric field gradients and quadrupole couplings", "method": {"name": "r²SCAN", "program": "dft", "known_error": "In our tests on 74 crystals, none a known magnet or with a U, 83 quadrupole couplings lay typically 10% from the measured ones, but small ones can be far off, and in four salts with nearly degenerate d orbitals Fe's Mössbauer splittings were mostly 1.6 to 3 times too large."}, "notes": ["The gradients are for atoms at rest. Vzz is the tensor's principal value of largest size. A coupling is the size of eQVzz/h, for the isotope's tabulated quadrupole moment Q (Stone, IAEA, INDC(NDS)-0833, 2021). A site's number counts its element's sites in the structure's order.", "The gradients are those of the magnetic state, whose order, uneven filling of the orbitals or slight distortion can give a site a gradient or an asymmetry that the structure's symmetry forbids. Where it makes a site's atoms differ, the largest is given. An NQR line leaves out the hyperfine field of that order, which would split it.", "The remaining notes are on the crystal's structure and ground state.", "r²SCAN puts the magnetic metals Cr, Fe and Co too low in energy beside many of their compounds, so one that has been made can seem unstable, most of all where that element is among its competing phases.", "r²SCAN can give a metal moments that are too large, or that the real one lacks, and can choose the wrong order."], "caution": "Some of these results are doubtful; see the notes after them.", "structure": {"cell": {"a": 2.497, "c": 16.455}, "sites": [["Co", "1a", 0, 0, 0], ["Co", "1a", 0, 0, 0.3641], ["Co", "1b", "1/3", "2/3", 0.1199], ["Co", "1c", "2/3", "1/3", 0.2438], ["Cu", "1a", 0, 0, 0.7452], ["Cu", "1b", "1/3", "2/3", 0.4916], ["Cu", "1b", "1/3", "2/3", 0.872], ["Cu", "1c", "2/3", "1/3", 0.6183]], "relaxed_in": "r²SCAN", "starting_structure": "a calculated one from the Open Quantum Materials Database"}, "values": {"sites": {"Co1": {"Vzz_1e21_V_per_m2": 2.29, "asymmetry": 0.0, "isotope": "59Co", "quadrupole_coupling_size_MHz": 23.3, "highest_NQR_line_MHz": 4.99}, "Co2": {"Vzz_1e21_V_per_m2": 2.12, "asymmetry": 0.0, "isotope": "59Co", "quadrupole_coupling_size_MHz": 21.5, "highest_NQR_line_MHz": 4.61}, "Co3": {"Vzz_1e21_V_per_m2": -1.12, "asymmetry": 0.0, "isotope": "59Co", "quadrupole_coupling_size_MHz": 11.3, "highest_NQR_line_MHz": 2.43}, "Co4": {"Vzz_1e21_V_per_m2": -0.85, "asymmetry": 0.0, "isotope": "59Co", "quadrupole_coupling_size_MHz": 8.64, "highest_NQR_line_MHz": 1.85}, "Cu1": {"Vzz_1e21_V_per_m2": 0.25, "asymmetry": 0.0, "Vzz_axis": "along c", "isotope": "63Cu", "quadrupole_coupling_size_MHz": 1.33, "highest_NQR_line_MHz": 0.665}, "Cu2": {"Vzz_1e21_V_per_m2": -0.08, "asymmetry": 0.0, "Vzz_axis": "along c", "isotope": "63Cu", "quadrupole_coupling_size_MHz": 0.448, "highest_NQR_line_MHz": 0.224}, "Cu3": {"Vzz_1e21_V_per_m2": -0.7, "asymmetry": 0.0, "Vzz_axis": "along c", "isotope": "63Cu", "quadrupole_coupling_size_MHz": 3.7, "highest_NQR_line_MHz": 1.85}, "Cu4": {"Vzz_1e21_V_per_m2": -0.01}}}, "ground_state": {"method": "r²SCAN", "program": "dft", "energy_above_hull_meV_per_atom": 41, "magnetic_order": "ferromagnetic", "kind_of_order_is_decided_in_this_method": false}, "notes_on_the_results": {"notes": ["At Cu1, a coarser mesh of k-points changes the gradient by 11%.", "At Cu2, a coarser mesh of k-points changes the gradient by 10%.", "At Cu4, a coarser mesh of k-points changes the gradient by 255%.", "By Löwdin's projections, Cu1's d orbitals hold 9.80 electrons, and dxy + dx²−y² − (dxz + dyz)/2 − dz² is 0.00, with z along the axis of Vzz; Cu2's d orbitals hold 9.78 electrons, and dxy + dx²−y² − (dxz + dyz)/2 − dz² is +0.01, with z along the axis of Vzz; Cu3's d orbitals hold 9.78 electrons, and dxy + dx²−y² − (dxz + dyz)/2 − dz² is +0.01, with z along the axis of Vzz. These counts move charge from anions to cations, so they compare only between sites with like neighbours, and to about 0.03 electron. A positive imbalance makes Vzz more positive, but uneven p orbitals, which aren't counted, often outweigh it.", "At Co1, Co2, Co3 and Co4, a coarser mesh of k-points may change the gradient by up to a quarter, or by 0.04 × 10²¹ V/m² where it is small.", "At Cu4 the asymmetry comes out as 0.00, with Vzz along c, and 63Cu's coupling and highest NQR line as 0.069 and 0.034 MHz. Only Vzz is given as a value, and it shows only that the gradient is near zero, since in a metal so small a one may be mostly the k-mesh's noise.", "The remaining notes are on the crystal's structure and ground state.", "The magnetic order is undecided, since the lowest states are too close to rank with confidence."]}, "run_times": {"this_property": ["r²SCAN single point with electric field gradients, 2 runs (8 atoms, spin-polarised): 99 s (2,500 k-points) and 4.9 min (4,356 k-points) on 16 vCPUs (AMD EPYC).", "r²SCAN single point (8 atoms, 1,600 k-points, spin-polarised): 73 s on 16 vCPUs (AMD EPYC).", "Together these used 2.1 vCPU-hours."]}}